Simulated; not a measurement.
{"formula": "Y6SbAs3Se2", "space_group": "C2/m", "property": "electric field gradients and quadrupole couplings", "method": {"name": "r²SCAN+rVV10", "program": "dft", "known_error": "In our tests on 74 crystals, 83 quadrupole couplings of various elements lay typically 10% from the measured ones, and within 25% four times in five, though small ones can be far off."}, "notes": ["The gradients are for atoms at rest. Vzz is the tensor's principal value of largest size. A coupling is the size of eQVzz/h, for the isotope's tabulated quadrupole moment Q (Stone, IAEA, INDC(NDS)-0833, 2021). A site's number counts its element's sites in the structure's order.", "Spin–orbit coupling is left out, which can move the gradients at and beside Sb. In our tests it moved some heavy elements' by next to nothing, and Bi's in Bi₂Se₃ by over half."], "caution": "Some of these results are doubtful; see the notes after them.", "structure": {"cell": {"a": 18.053, "b": 4.129, "c": 8.301, "beta": 103.65}, "sites": [["Y", "4i", 0.1642, 0, 0.5903], ["Y", "4i", 0.1713, 0, 0.0774], ["Y", "4i", 0.4981, 0, 0.2614], ["Sb", "2a", 0, 0, 0], ["As", "2c", 0, 0, 0.5], ["As", "4i", 0.3333, 0, 0.1686], ["Se", "4i", 0.3315, 0, 0.6636]], "relaxed_in": "r²SCAN+rVV10", "starting_structure": "a calculated one from the Alexandria database"}, "values": {"sites": {"Y1": {"Vzz_1e21_V_per_m2": 0.49, "asymmetry": 0.73}, "Y2": {"Vzz_1e21_V_per_m2": -4.6, "asymmetry": 0.06}, "Y3": {"Vzz_1e21_V_per_m2": 4.42, "asymmetry": 0.03}, "Sb": {"Vzz_1e21_V_per_m2": 1.71, "asymmetry": 0.22, "isotope": "121Sb", "quadrupole_coupling_size_MHz": 22.4, "highest_NQR_line_MHz": 6.67}, "As1": {"Vzz_1e21_V_per_m2": 1.31, "asymmetry": 0.88, "Vzz_axis": "at 74° to its shortest bond (to Y)", "isotope": "75As", "quadrupole_coupling_size_MHz": 9.82, "highest_NQR_line_MHz": 5.5}, "As2": {"Vzz_1e21_V_per_m2": 0.87, "asymmetry": 0.41, "Vzz_axis": "at 83° to its shortest bond (to Y)", "isotope": "75As", "quadrupole_coupling_size_MHz": 6.55, "highest_NQR_line_MHz": 3.37}, "Se": {"Vzz_1e21_V_per_m2": -1.23, "asymmetry": 0.31}}}, "ground_state": {"method": "r²SCAN+rVV10", "program": "dft", "energy_above_hull_meV_per_atom": 15, "magnetic_order": "none"}, "notes_on_the_results": {"notes": ["At As2, a coarser mesh of k-points changes the gradient by 16%.", "By Löwdin's projections, As1's p orbital along the axis of Vzz holds 1.37 electrons, and the two across it 1.36 each on average; As2's p orbital along the axis of Vzz holds 1.36 electrons, and the two across it 1.36 each on average. These counts move charge from anions to cations, so they compare only between sites with like neighbours, and to about 0.03 electron. In our tests an imbalance of under 0.2 electron followed the gradient poorly.", "At Y1, Y2, Y3, Sb and Se, a coarser mesh of k-points may change the gradient by up to a quarter, or by 0.04 × 10²¹ V/m² where it is small.", "Where the asymmetry is near 1, Vzz's sign and axis say little."]}, "run_times": {"this_property": ["r²SCAN+rVV10 single point with electric field gradients, 2 runs (12 atoms): 18 s (288 k-points) and 30 s (648 k-points) on 16 vCPUs (AMD EPYC).", "r²SCAN+rVV10 single point (12 atoms, 288 k-points): 26 s on 16 vCPUs (AMD EPYC).", "Together these used 20 vCPU-minutes."]}}